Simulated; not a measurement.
{"material": "amorphous Ga₀.₉Si₀.₁O₁.₅₅ on monolayer MoS₂", "family": "amorphous insulators on monolayer channels", "design": {"channel": "MoS2", "host": "Ga", "guest": "Si", "share": 0.1, "nitrogen": 0}, "what": "one periodic stack of amorphous Ga₀.₉Si₀.₁O₁.₅₅ and monolayer MoS₂, with two interfaces", "formula": "Ga48Mo12H8O86S24Si5", "method": "A stack is periodic, with one perfect trigonal prismatic sheet of 12 formula units between the two faces of a film of the insulator. The film was melted and quenched alone by the learned potential PET-MAD, with every mass set to 25 u, and four hydrogens on each face, which extra anions balance (two H₂O in an oxide). Restraints kept it within 21 Å, the anions apart, and each hydrogen on an anion near its face. That potential, with D3's dispersion, laid the sheet on the film and set the stack's height. Then r²SCAN+rVV10 relaxed its atoms for up to about eight steps at Γ, and r²SCAN at one other k-point lined up the sheet and the film's middle by the potentials at their atoms. The insulator's edges are medians over 6 cells of the glass alone, which PET-MAD quenched and r²SCAN relaxed. They are from PBE0 with 1/ε∞ of exact exchange, in one snapshot of PET-MAD's zero-point and 300 K vibrations. The sheet is cut from the 2H crystal, as r²SCAN+rVV10 relaxes that. Its edges are the free sheet's in HSE06, each moved as spin–orbit coupling moves r²SCAN's. The code is our DFT code, but for the crystal, the spin–orbit shifts and the glass's ε∞, which are VASP's.", "check_against_measurements": {"summary": "This method failed its check, against 20 barriers for holes by photoemission on MoS₂ and WS₂ of one or more layers. A change of insulator was 1.31 eV off (root mean square), where 0.5 was allowed and predicting no change gives 1.28. The values were 1.0 eV off, and the worst, one each of TiO₂ and ZnO, 2.5 eV. Three changes of channel on silica were 0.95 eV off, against 0.57. Six conduction edges by internal photoemission were from 0.4 eV too low to 1.4 eV too high. These figures are from before hydrogen was tethered to the anions in the melt. The channel's gap, which the barrier for electrons subtracts, is unchecked, as are the density, the permittivity and the bonds.", "properties": {}}, "caveats": ["The barriers rest on the dipoles of the film's faces, which the potential and the assumed amount of hydrogen set, and the standard errors leave that out. The potential feels no long-range field, and nothing keeps a film unpolarised. So a stack's barriers are for the film's middle, between faces whose own can differ by 2 eV. An insulator that is grown on a sheet may meet it quite differently, and its screening of the sheet's gap isn't included.", "A stack has a gap if r²SCAN gives it over 0.3 eV at its one k-point. The others are averaged in, and the mean is unsound if they are the majority.", "By our own rule, a cell is partly crystallised if its cations' strongest Bragg peak is over half a perfect crystal's. Glassy ones have 0.15 to 0.4 of it, and some lie between.", "The hybrid's gaps of these glasses can miss those of real films by about 2 eV either way. Silica's is 9.9 eV against a measured 8.9 (Afanas'ev and Stesmans, 2000).", "The quick quench leaves defects in some films, such as molecules of water, or silicon with under four anions."], "this_stack": {"electron_barrier_ev": 0.662, "hole_barrier_ev": 2.413, "r2scan_gap_at_one_k_point_ev": 2.126}, "mean_of_all_stacks": {"electron_barrier_ev": 0.382, "hole_barrier_ev": 2.694, "percent_with_a_gap": 100.0}, "partly_crystallised": false, "strongest_bragg_peak_of_the_cations": 0.184, "closest_pair_across_without_hydrogen": {"atoms": "S–O", "angstrom": 2.77}, "hydrogens_on_no_anion": 0, "oxygens_with_two_or_more_hydrogens": 0, "silicons_with_under_four_anions": 0, "quench_ps": 15.3, "structure_from_learned_potential": {"lattice_angstrom": [[11.0, 0.0, 0.0], [-5.5, 9.526, 0.0], [0.0, 0.0, 26.385]], "sites_fractional": [["Mo", 0.1882, 0.6687, 0.063], ["S", 0.8521, 0.3341, 0.004], ["S", 0.8537, 0.3347, 0.122], ["Mo", 0.3539, 0.0019, 0.0633], ["S", 0.0205, 0.6683, 0.0042], ["S", 0.0202, 0.6691, 0.1212], ["Mo", 0.1876, 0.1688, 0.0629], ["S", 0.8535, 0.835, 0.0039], ["S", 0.8531, 0.8348, 0.1216], ["Mo", 0.3548, 0.5013, 0.063], ["S", 0.0205, 0.1685, 0.0038], ["S", 0.0204, 0.17, 0.121], ["Mo", 0.5207, 0.8362, 0.0638], ["S", 0.188, 0.5023, 0.0041], ["S", 0.1884, 0.5009, 0.1213], ["Mo", 0.5208, 0.3348, 0.0632], ["S", 0.188, 0.0021, 0.0041], ["S", 0.1867, 0.0022, 0.1219], ["Mo", 0.6885, 0.6681, 0.0632], ["S", 0.3549, 0.3353, 0.0041], ["S", 0.354, 0.3349, 0.122], ["Mo", 0.853, 0.0013, 0.063], ["S", 0.5235, 0.6704, 0.0058], ["S", 0.5214, 0.6686, 0.1222], ["Mo", 0.6862, 0.1681, 0.0635], ["S", 0.3544, 0.8356, 0.0045], ["S", 0.3533, 0.8356, 0.1225], ["Mo", 0.8523, 0.5006, 0.0629], ["S", 0.5202, 0.1681, 0.0045], ["S", 0.5201, 0.1685, 0.1224], ["Mo", 0.02, 0.8359, 0.0628], ["S", 0.6867, 0.5012, 0.0041], ["S", 0.6868, 0.5017, 0.1221], ["Mo", 0.0202, 0.3356, 0.0624], ["S", 0.6859, 0.0018, 0.0045], ["S", 0.6879, 0.0027, 0.1226], ["Ga", 0.4651, 0.2105, 0.3222], ["O", 0.3129, 0.3733, 0.533], ["O", 0.6295, 0.5478, 0.3656], ["Ga", 0.9638, 0.4433, 0.5687], ["Ga", 0.8366, 0.9917, 0.3455], ["O", 0.9601, 0.974, 0.699], ["O", 0.6509, 0.7401, 0.7026], ["O", 0.8728, 0.371, 0.5107], ["O", 0.3558, 0.3029, 0.3297], ["Ga", 0.8081, 0.1246, 0.78], ["O", 0.0811, 0.5418, 0.2216], ["O", 0.3521, 0.9447, 0.6634], ["O", 0.8361, 0.9553, 0.4175], ["Ga", 0.1044, 0.4184, 0.2681], ["O", 0.655, 0.3169, 0.3237], ["Ga", 0.2907, 0.1297, 0.4209], ["Ga", 0.5912, 0.203, 0.5468], ["O", 0.734, 0.9216, 0.626], ["O", 0.1341, 0.2784, 0.2521], ["Ga", 0.0283, 0.2072, 0.4178], ["Ga", 0.7314, 0.0175, 0.4576], ["O", 0.5752, 0.3687, 0.5422], ["O", 0.4232, 0.6051, 0.3899], ["O", 0.9515, 0.4094, 0.3003], ["Ga", 0.0187, 0.6896, 0.6388], ["O", 0.2457, 0.1408, 0.671], ["O", 0.1254, 0.4341, 0.5598], ["O", 0.2996, 0.6118, 0.4794], ["O", 0.1553, 0.0284, 0.2932], ["O", 0.1755, 0.8123, 0.5101], ["O", 0.813, 0.629, 0.7695], ["Ga", 0.2446, 0.5886, 0.4075], ["Ga", 0.9679, 0.0705, 0.5339], ["O", 0.56, 0.8604, 0.4477], ["O", 0.2482, 0.5513, 0.3068], ["O", 0.97, 0.7443, 0.2388], ["Ga", 0.6179, 0.2412, 0.7761], ["O", 0.4354, 0.7253, 0.6352], ["Ga", 0.9988, 0.3474, 0.6859], ["O", 0.8463, 0.8637, 0.3085], ["Ga", 0.5259, 0.7986, 0.3814], ["Ga", 0.4481, 0.4541, 0.3792], ["O", 0.7224, 0.1962, 0.8156], ["O", 0.5589, 0.2818, 0.6473], ["O", 0.8949, 0.1692, 0.7128], ["O", 0.3997, 0.1078, 0.5734], ["Ga", 0.3326, 0.9656, 0.5253], ["Ga", 0.7812, 0.9676, 0.6928], ["O", 0.925, 0.7171, 0.4352], ["Ga", 0.0753, 0.0204, 0.6421], ["O", 0.8378, 0.1982, 0.4299], ["Si", 0.385, 0.6058, 0.8463], ["O", 0.0878, 0.6019, 0.4091], ["O", 0.6633, 0.5974, 0.6308], ["Ga", 0.5409, 0.7608, 0.7519], ["O", 0.3789, 0.6234, 0.9061], ["Ga", 0.4566, 0.7545, 0.5063], ["O", 0.4238, 0.0471, 0.2854], ["O", 0.9169, 0.6155, 0.3421], ["O", 0.0036, 0.1695, 0.3468], ["Ga", 0.3493, 0.3924, 0.699], ["Ga", 0.2084, 0.3406, 0.5948], ["O", 0.4428, 0.8025, 0.2673], ["O", 0.6227, 0.06, 0.6904], ["Ga", 0.247, 0.9387, 0.3244], ["O", 0.3329, 0.4453, 0.8245], ["O", 0.9608, 0.6118, 0.5742], ["O", 0.1273, 0.634, 0.6705], ["O", 0.963, 0.1133, 0.8061], ["O", 0.786, 0.0324, 0.5243], ["Ga", 0.1901, 0.4141, 0.4943], ["O", 0.1665, 0.3954, 0.4222], ["O", 0.3838, 0.3987, 0.6298], ["O", 0.4696, 0.9159, 0.5362], ["O", 0.3395, 0.112, 0.4856], ["O", 0.7116, 0.1276, 0.2535], ["Ga", 0.2566, 0.7724, 0.7948], ["O", 0.3756, 0.0832, 0.3736], ["Ga", 0.2011, 0.4557, 0.7731], ["O", 0.873, 0.6047, 0.6824], ["O", 0.7057, 0.9414, 0.7581], ["O", 0.4521, 0.0902, 0.7455], ["O", 0.6086, 0.5313, 0.8576], ["O", 0.4701, 0.2507, 0.8135], ["Ga", 0.3804, 0.1146, 0.6419], ["Ga", 0.9654, 0.8983, 0.4384], ["Ga", 0.9782, 0.9099, 0.2616], ["O", 0.7984, 0.4623, 0.2401], ["Ga", 0.278, 0.6139, 0.6666], ["Ga", 0.9765, 0.7992, 0.7913], ["O", 0.6706, 0.144, 0.5939], ["O", 0.1381, 0.9974, 0.7788], ["Ga", 0.0208, 0.7869, 0.5407], ["Ga", 0.5545, 0.4211, 0.6074], ["Si", 0.4603, 0.9736, 0.7083], ["O", 0.0552, 0.8619, 0.6105], ["Ga", 0.3233, 0.0657, 0.7993], ["O", 0.7696, 0.4037, 0.4239], ["O", 0.6316, 0.1722, 0.4823], ["O", 0.1834, 0.7547, 0.2911], ["O", 0.5867, 0.7629, 0.5517], ["O", 0.3119, 0.9213, 0.8346], ["Ga", 0.9835, 0.5978, 0.2755], ["O", 0.523, 0.4523, 0.7351], ["Si", 0.308, 0.7172, 0.3035], ["Ga", 0.7409, 0.476, 0.3674], ["O", 0.2006, 0.2924, 0.7453], ["Ga", 0.7721, 0.301, 0.2755], ["O", 0.9847, 0.0085, 0.2061], ["Ga", 0.9187, 0.5381, 0.7416], ["O", 0.0728, 0.7057, 0.7751], ["Ga", 0.4124, 0.3024, 0.5023], ["Ga", 0.5594, 0.9872, 0.2831], ["O", 0.8908, 0.3614, 0.6349], ["Ga", 0.0685, 0.1049, 0.7501], ["O", 0.0541, 0.2136, 0.4894], ["O", 0.2486, 0.6118, 0.8208], ["Ga", 0.7044, 0.2417, 0.6595], ["Ga", 0.643, 0.965, 0.5734], ["O", 0.3525, 0.7784, 0.3624], ["O", 0.1301, 0.8574, 0.3784], ["O", 0.4087, 0.8299, 0.7427], ["O", 0.527, 0.7136, 0.8182], ["Ga", 0.7077, 0.6043, 0.7072], ["O", 0.1728, 0.4057, 0.6577], ["O", 0.0656, 0.142, 0.5944], ["O", 0.7477, 0.3503, 0.7267], ["O", 0.9016, 0.8595, 0.8393], ["O", 0.9647, 0.9066, 0.5116], ["O", 0.0317, 0.4396, 0.7488], ["Si", 0.7841, 0.2984, 0.4604], ["Si", 0.0228, 0.6967, 0.3925], ["Ga", 0.4932, 0.43, 0.8064], ["O", 0.1065, 0.0755, 0.4177], ["Ga", 0.1653, 0.199, 0.3072], ["O", 0.3493, 0.5662, 0.7262], ["O", 0.6487, 0.9531, 0.3432], ["O", 0.3981, 0.3292, 0.4336], ["Ga", 0.5958, 0.7224, 0.6219], ["H", 0.0087, 0.7551, 0.2052], ["H", 0.8105, 0.4649, 0.2038], ["H", 0.1648, 0.6149, 0.2057], ["H", 0.0275, 0.1068, 0.2159], ["H", 0.6372, 0.4736, 0.8758], ["H", 0.8057, 0.7849, 0.8446], ["H", 0.4599, 0.6397, 0.9258], ["H", 0.9305, 0.0228, 0.8247]]}, "structure_after_r2scan": {"lattice_angstrom": [[11.0, 0.0, 0.0], [-5.5, 9.526, 0.0], [0.0, 0.0, 26.385]], "sites_fractional": [["Mo", 0.2078, 0.6845, 0.0631], ["S", 0.8728, 0.3506, 0.0036], ["S", 0.8736, 0.3504, 0.1222], ["Mo", 0.3732, 0.0174, 0.0629], ["S", 0.0406, 0.684, 0.0039], ["S", 0.0402, 0.685, 0.1218], ["Mo", 0.2068, 0.1844, 0.0626], ["S", 0.8738, 0.851, 0.0032], ["S", 0.8725, 0.85, 0.1214], ["Mo", 0.3736, 0.5171, 0.0627], ["S", 0.04, 0.1843, 0.0033], ["S", 0.0401, 0.1855, 0.1211], ["Mo", 0.5406, 0.8516, 0.0632], ["S", 0.2066, 0.5177, 0.0038], ["S", 0.2078, 0.517, 0.1219], ["Mo", 0.5399, 0.3503, 0.0629], ["S", 0.2072, 0.0178, 0.0035], ["S", 0.2064, 0.0179, 0.122], ["Mo", 0.7079, 0.6839, 0.0626], ["S", 0.3739, 0.3509, 0.0034], ["S", 0.3732, 0.3505, 0.122], ["Mo", 0.8734, 0.0173, 0.0627], ["S", 0.5419, 0.6852, 0.0046], ["S", 0.5409, 0.684, 0.122], ["Mo", 0.7069, 0.1839, 0.0631], ["S", 0.3738, 0.8509, 0.0038], ["S", 0.374, 0.8514, 0.1225], ["Mo", 0.8733, 0.5169, 0.063], ["S", 0.5401, 0.1837, 0.0038], ["S", 0.5399, 0.1839, 0.1223], ["Mo", 0.0402, 0.8516, 0.0626], ["S", 0.707, 0.5165, 0.0036], ["S", 0.7068, 0.5172, 0.122], ["Mo", 0.0401, 0.3513, 0.0626], ["S", 0.7065, 0.0176, 0.0038], ["S", 0.7077, 0.0176, 0.1224], ["Ga", 0.4466, 0.1951, 0.3263], ["O", 0.3067, 0.3693, 0.5345], ["O", 0.6243, 0.5377, 0.3687], ["Ga", 0.9507, 0.4302, 0.566], ["Ga", 0.8218, 0.9818, 0.3428], ["O", 0.9589, 0.9693, 0.6965], ["O", 0.6493, 0.7415, 0.7013], ["O", 0.8217, 0.3303, 0.5175], ["O", 0.3439, 0.2931, 0.3353], ["Ga", 0.8209, 0.129, 0.7776], ["O", 0.0796, 0.5438, 0.2296], ["O", 0.3553, 0.9417, 0.6632], ["O", 0.828, 0.9316, 0.4131], ["Ga", 0.0896, 0.4128, 0.275], ["O", 0.6366, 0.3019, 0.3258], ["Ga", 0.2845, 0.1381, 0.4244], ["Ga", 0.6018, 0.2086, 0.546], ["O", 0.7317, 0.9177, 0.6247], ["O", 0.135, 0.2842, 0.2582], ["Ga", 0.0179, 0.2049, 0.4165], ["Ga", 0.7342, 0.991, 0.4579], ["O", 0.5737, 0.3682, 0.5442], ["O", 0.4197, 0.6027, 0.3872], ["O", 0.9298, 0.3989, 0.3029], ["Ga", 0.0117, 0.6868, 0.63], ["O", 0.2329, 0.1209, 0.6703], ["O", 0.1103, 0.4215, 0.5562], ["O", 0.2976, 0.6018, 0.4779], ["O", 0.1369, 0.0206, 0.2983], ["O", 0.1835, 0.8039, 0.5082], ["O", 0.8216, 0.6373, 0.7662], ["Ga", 0.239, 0.5794, 0.4055], ["Ga", 0.9716, 0.0642, 0.5318], ["O", 0.5562, 0.8494, 0.4488], ["O", 0.2207, 0.5471, 0.3188], ["O", 0.9599, 0.7391, 0.2412], ["Ga", 0.6259, 0.2437, 0.7746], ["O", 0.4317, 0.722, 0.6328], ["Ga", 0.9971, 0.3489, 0.6832], ["O", 0.8275, 0.8582, 0.302], ["Ga", 0.517, 0.7957, 0.3825], ["Ga", 0.443, 0.4506, 0.3823], ["O", 0.7307, 0.1965, 0.8129], ["O", 0.5546, 0.2756, 0.6491], ["O", 0.8978, 0.1703, 0.7092], ["O", 0.4034, 0.108, 0.5732], ["Ga", 0.3299, 0.964, 0.5262], ["Ga", 0.7833, 0.968, 0.691], ["O", 0.9225, 0.7004, 0.4492], ["Ga", 0.0677, 0.0051, 0.6378], ["O", 0.8191, 0.1761, 0.4326], ["Si", 0.3863, 0.6037, 0.845], ["O", 0.0855, 0.5974, 0.4134], ["O", 0.6568, 0.5927, 0.631], ["Ga", 0.55, 0.7689, 0.7527], ["O", 0.3797, 0.6175, 0.905], ["Ga", 0.4478, 0.7466, 0.5075], ["O", 0.401, 0.0334, 0.2897], ["O", 0.9021, 0.6037, 0.3488], ["O", 0.9813, 0.1636, 0.3462], ["Ga", 0.361, 0.4093, 0.6992], ["Ga", 0.2008, 0.335, 0.5948], ["O", 0.4163, 0.7901, 0.2707], ["O", 0.6269, 0.057, 0.6904], ["Ga", 0.2223, 0.9311, 0.3317], ["O", 0.3375, 0.4453, 0.8221], ["O", 0.9508, 0.6005, 0.566], ["O", 0.1195, 0.6328, 0.665], ["O", 0.9804, 0.1217, 0.8003], ["O", 0.7859, 0.021, 0.5242], ["Ga", 0.1877, 0.4072, 0.4931], ["O", 0.1637, 0.3882, 0.4198], ["O", 0.3773, 0.387, 0.6309], ["O", 0.4658, 0.9094, 0.5368], ["O", 0.3093, 0.104, 0.4899], ["O", 0.6857, 0.1176, 0.2529], ["Ga", 0.2605, 0.7724, 0.7941], ["O", 0.3546, 0.0687, 0.3787], ["Ga", 0.2016, 0.455, 0.7709], ["O", 0.8738, 0.6087, 0.6779], ["O", 0.7165, 0.944, 0.7581], ["O", 0.4585, 0.0919, 0.7446], ["O", 0.6163, 0.5345, 0.8562], ["O", 0.4777, 0.2533, 0.8121], ["Ga", 0.3759, 0.1086, 0.6414], ["Ga", 0.9755, 0.8975, 0.4319], ["Ga", 0.9705, 0.9091, 0.2595], ["O", 0.7973, 0.4593, 0.241], ["Ga", 0.2725, 0.6162, 0.6638], ["Ga", 0.9852, 0.8044, 0.7884], ["O", 0.6651, 0.1358, 0.5941], ["O", 0.1474, 0.9997, 0.7757], ["Ga", 0.0066, 0.7585, 0.5215], ["Ga", 0.5506, 0.4145, 0.6097], ["Si", 0.4642, 0.9735, 0.7078], ["O", 0.0487, 0.8554, 0.6024], ["Ga", 0.3306, 0.0677, 0.7981], ["O", 0.7776, 0.3954, 0.4248], ["O", 0.5963, 0.162, 0.4783], ["O", 0.1617, 0.7506, 0.3011], ["O", 0.5825, 0.7544, 0.5506], ["O", 0.3167, 0.9222, 0.8335], ["Ga", 0.969, 0.5923, 0.2796], ["O", 0.5302, 0.4612, 0.735], ["Si", 0.2883, 0.7141, 0.3101], ["Ga", 0.7262, 0.4561, 0.3704], ["O", 0.2079, 0.2969, 0.7413], ["Ga", 0.7533, 0.2918, 0.2755], ["O", 0.9958, 0.0191, 0.2056], ["Ga", 0.9261, 0.5457, 0.7366], ["O", 0.0797, 0.7087, 0.772], ["Ga", 0.407, 0.2945, 0.5072], ["Ga", 0.5378, 0.9767, 0.2843], ["O", 0.8848, 0.3595, 0.6331], ["Ga", 0.0839, 0.1069, 0.7429], ["O", 0.0468, 0.2093, 0.4873], ["O", 0.25, 0.61, 0.8194], ["Ga", 0.7021, 0.2368, 0.6588], ["Ga", 0.6396, 0.96, 0.5726], ["O", 0.3432, 0.7803, 0.3676], ["O", 0.0896, 0.8456, 0.3856], ["O", 0.4146, 0.8317, 0.7429], ["O", 0.5289, 0.7145, 0.8179], ["Ga", 0.7131, 0.6109, 0.7055], ["O", 0.1692, 0.4098, 0.6541], ["O", 0.0623, 0.1366, 0.593], ["O", 0.7527, 0.3544, 0.7248], ["O", 0.9183, 0.8655, 0.8387], ["O", 0.976, 0.9107, 0.5045], ["O", 0.0345, 0.442, 0.7458], ["Si", 0.7579, 0.2718, 0.4606], ["Si", 0.0043, 0.6768, 0.3999], ["Ga", 0.4995, 0.4319, 0.8057], ["O", 0.1034, 0.0851, 0.4116], ["Ga", 0.1524, 0.193, 0.3126], ["O", 0.3465, 0.5691, 0.7237], ["O", 0.6353, 0.9464, 0.3426], ["O", 0.4014, 0.3313, 0.4381], ["Ga", 0.5931, 0.7196, 0.6209], ["H", 0.9907, 0.7377, 0.2068], ["H", 0.7323, 0.4892, 0.2283], ["H", 0.1617, 0.6124, 0.2116], ["H", 0.0408, 0.1168, 0.2165], ["H", 0.6362, 0.4753, 0.8775], ["H", 0.8222, 0.7938, 0.8457], ["H", 0.4631, 0.6447, 0.9251], ["H", 0.953, 0.0375, 0.8217]]}, "definitions": "The barrier for holes is the channel's valence edge less the insulator's, and that for electrons is the insulator's conduction edge less the channel's. By our own rule, the glass's valence edge passes over one filled level for every 20 anions, which in oxides usually puts it 0.2 to 0.7 eV under the highest, and with nitrogen can put it further. Its conduction edge passes over up to as many empty levels that are spread over fewer than ten atoms.", "run_times": ["r²SCAN and HSE06 on the channel in our DFT code, 2 runs (3 to 12 atoms): 8 to 30 s each on 16 vCPUs (AMD EPYC, Intel Xeon).", "melt, quench and vibrations of the glass with PET-MAD, 6 runs (125 atoms): 2,671 to 3,158 s each on 4 vCPUs (AMD EPYC).", "r²SCAN relaxation of the glass in our DFT code, 6 runs (125 atoms): 157 to 601 s each on 16 vCPUs (AMD EPYC, Intel Xeon).", "levels of the glass in our DFT code, once with HSE06 and twice with dielectric-dependent PBE0, 6 runs (125 atoms): 372 to 672 s each on 16 vCPUs (AMD EPYC).", "melt and quench of the film with PET-MAD, 16 runs (147 atoms): 2,360 to 4,564 s each on 4 vCPUs (AMD EPYC).", "relaxation of the sheet on the film with PET-MAD and D3, 16 runs (183 atoms): 611 to 953 s each on 4 vCPUs (AMD EPYC).", "r²SCAN+rVV10 relaxation of the stack in our DFT code, 16 runs (183 atoms): 59 to 314 s each on 16 vCPUs (AMD EPYC)."]}